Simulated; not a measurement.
{"formula": "AcFeO3", "space_group": "Imma", "property": "electric field gradients and quadrupole couplings", "method": {"name": "r²SCAN+U (U = 2.5 eV on Fe)", "program": "dft", "known_error": "In our tests on 74 crystals, none a known magnet or with a U, 83 quadrupole couplings lay typically 10% from the measured ones, but small ones can be far off, and in four salts with nearly degenerate d orbitals Fe's Mössbauer splittings were mostly 1.6 to 3 times too large."}, "notes": ["The gradients are for atoms at rest. Vzz is the tensor's principal value of largest size. A coupling is the size of eQVzz/h, for the isotope's tabulated quadrupole moment Q (Stone, IAEA, INDC(NDS)-0833, 2021). A site's number counts its element's sites in the structure's order.", "We haven't compared a gradient at Ac with measurement, so the known error doesn't cover it.", "The gradients are those of the magnetic state, whose order, uneven filling of the orbitals or slight distortion can give a site a gradient or an asymmetry that the structure's symmetry forbids. Where it makes a site's atoms differ, the largest is given. An NQR line leaves out the hyperfine field of that order, which would split it.", "The values leave out spin–orbit coupling.", "The remaining notes are on the crystal's structure and ground state.", "In our tests on oxides, the gap in r²SCAN with a U missed measured ones by 0.5 eV on average, and was about as often too wide as too narrow.", "r²SCAN+U can choose the wrong magnetic order, or give one to a crystal that really has none."], "caution": "Some of these results are doubtful; see the notes after them.", "values": {"sites": {"Fe": {"Vzz_1e21_V_per_m2": 0.36, "asymmetry": 0.97}, "Ac": {"Vzz_1e21_V_per_m2": -11.3, "asymmetry": 0.84}, "O1": {"Vzz_1e21_V_per_m2": 4.01, "asymmetry": 0.29, "Vzz_axis": "along b (towards a neighbouring Fe)", "isotope": "17O", "quadrupole_coupling_size_MHz": 2.48, "highest_NQR_line_MHz": 0.733}, "O2": {"Vzz_1e21_V_per_m2": 3.92, "asymmetry": 0.03, "Vzz_axis": "towards a neighbouring Fe", "isotope": "17O", "quadrupole_coupling_size_MHz": 2.43, "highest_NQR_line_MHz": 0.728}}}, "structure": {"cell": {"a": 5.627, "b": 7.953, "c": 5.674}, "sites": [["Fe", "4a", 0, 0, 0], ["Ac", "4e", 0, 0.25, 0.4974], ["O", "4e", 0, 0.25, 0.9463], ["O", "8g", 0.25, 0.0284, 0.25]], "relaxed_in": "r²SCAN+U (U = 2.5 eV on Fe)", "starting_structure": "a calculated one from the Open Quantum Materials Database"}, "ground_state": {"method": "r²SCAN+U", "program": "dft", "energy_above_hull_meV_per_atom": 0, "magnetic_order": "antiferromagnetic"}, "notes_on_the_results": {"notes": ["By Löwdin's projections, O1's p orbital along the axis of Vzz holds 1.65 electrons, and the two across it 1.69 each on average; O2's p orbital along the axis of Vzz holds 1.65 electrons, and the two across it 1.69 each on average. These counts move charge from anions to cations, so they compare only between sites with like neighbours, and to about 0.03 electron. In our tests an imbalance of under 0.2 electron followed the gradient poorly.", "Where the asymmetry is near 1, Vzz's sign and axis say little.", "The remaining notes are on the crystal's structure and ground state.", "The crystal's relaxation began in space group Pnma with 20 atoms in the primitive cell, and ended within 0.03 Å of the higher symmetry of space group Imma."]}, "run_times": {"this_property": ["r²SCAN+U single point with electric field gradients (20 atoms, 150 k-points, spin-polarised): 39 s on 16 vCPUs (Intel Xeon).", "r²SCAN+U single point (20 atoms, 150 k-points, spin-polarised): 53 s on 16 vCPUs (Intel Xeon).", "Together these used 25 vCPU-minutes."]}}